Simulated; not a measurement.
{"formula": "Mg2CdSeS2", "space_group": "Cmc2_1", "property": "point defect", "of": {"defect": "Se vacancy"}, "method": {"name": "DD-RSH-CAM supercell at one k-point, with the atoms held where r²SCAN+rVV10 left them after a search in PBEsol, and corrected for its size", "program": "VASP 6.6.1, with our DFT code for the band gap and the permittivities, and pydefect 0.10.1 for the correction", "known_error": "Seven anion vacancies' levels were 0.2 eV from measured ones on average."}, "notes": ["Charges from +2 to −2 were calculated, in a supercell of 48 atoms whose images lie 9.7 Å apart. There, at one mean-value k-point, away from Γ, VASP relaxed 13 defect structures with PBEsol, and then, with r²SCAN+rVV10, the best at each charge that the defect held. A relaxation stops, often at its first step in the second functional, once it is predicted to gain under 4 meV more in the first or 8 meV in the second, and that gain is counted. One that runs out of steps may have up to 50 meV left. The size correction (after Kumagai and Oba) uses a static permittivity of 7.0 to 7.7 by axis.", "The remaining notes are on the crystal's structure and ground state.", "The gap in r²SCAN+rVV10 is typically 20 to 30% too narrow, by our tests."], "values": {"host_band_gap_eV": 4.28, "stable_charges": [2, 0], "transition_levels": [{"charges": "+2/0", "above_valence_band_eV": 2.4, "below_conduction_band_eV": 1.88}]}, "structure": {"cell": {"a": 12.379, "b": 7.112, "c": 6.644}, "sites": [["Mg", "8b", 0.1739, 0.1601, 0], ["Cd", "4a", 0, 0.3201, 0.4829], ["Se", "4a", 0, 0.3205, 0.8823], ["S", "8b", 0.1735, 0.1604, 0.3684]], "relaxed_in": "r²SCAN+rVV10", "starting_structure": "a calculated one from the Alexandria database"}, "ground_state": {"method": "r²SCAN+rVV10", "program": "our DFT code", "energy_above_hull_meV_per_atom": 59, "magnetic_order": "none"}, "notes_on_the_results": {"notes": ["VASP then ran DD-RSH-CAM on five of the defect's structures and on the perfect cell, with the atoms held. Those are the states that were stable in r²SCAN or might become so, and the hybrid hasn't tested any other charge. The valence-band top is the perfect cell's highest level, moved by r²SCAN's step from its k-point to the true top, and the gap of 4.3 eV is DD-RSH-CAM's by our DFT code. DD-RSH-CAM's share of exact exchange falls from 100% at short range to 22% at long range, which is the inverse of the crystal's electronic permittivity, and is half way between at 0.4 Å.", "As the Fermi level rises through the gap, the defect's charge goes from +2 to 0. (+2/0) lies 2.40 eV above the valence-band top and 1.88 eV below the conduction-band bottom. It takes more than one electron at once (negative U), and there the charge +1 lies 0.32 eV higher. No negative state was found to be stable in the gap (though −1 misses by under 0.01 eV).", "Counting from the valence-band top, the study from r²SCAN+rVV10's energies, in HSE06's gap of 3.4 eV, has (+2/0) at 1.63 eV. That puts (+2/0) 1.81 eV below HSE06's conduction-band bottom.", "At a charge of +2, its 2 nearest Mg (at first 2.56 Å away) move about 0.6 Å outwards, and its 2 nearest Cd (at first 2.65 Å away) move about 0.65 Å outwards. At a charge of 0, its 2 nearest Mg (at first 2.56 Å away) move by under 0.05 Å on average, and its 2 nearest Cd (at first 2.65 Å away) move about 0.7 Å inwards."]}, "run_times": {"this_property": ["Our DFT code, r²SCAN DFPT permittivity and Born charges with their ground state (12 atoms, 72 k-points, further k-points of its own for the field's response): 50 s on 16 vCPUs (Intel Xeon).", "Our DFT code, RPA@r²SCAN dielectric matrix at one q-point with its ground state (12 atoms, 4 k-points, 1,220 empty bands, 150 eV screening cutoff): 23 s on 16 vCPUs (AMD EPYC).", "Our DFT code, DD-RSH-CAM single point (12 atoms, 36 k-points): 39 s on 16 vCPUs (Intel Xeon 6975P-C).", "Our DFT code, DD-RSH-CAM's screened stand-in single point with band energies (12 atoms, 36 k-points, bands at 1 k-point): 80 s on 16 vCPUs (Intel Xeon).", "Our DFT code, r²SCAN single point, 2 runs (12 atoms): 8 s (36 k-points) and 43 s (128 k-points) on 4 vCPUs.", "Our DFT code, r²SCAN single point with band energies, 3 runs (12 atoms): from 18 s (36 k-points, bands at 4 k-points) to 36 s (36 k-points, bands at 63 k-points) on 4 vCPUs (Intel Xeon), summing to 77 s.", "Our DFT code, HSE06 single point with band energies (12 atoms, 36 k-points, bands at 1 k-point): 70 s on 16 vCPUs (Intel Xeon).", "Our DFT code, r²SCAN DFPT Γ-point phonons, permittivity and Born charges with their ground state (12 atoms, 72 k-points, further k-points of its own for the field's response): 35 s on 16 vCPUs (AMD EPYC).", "pydefect, finite-size charge corrections, 18 runs: 2 to 4 s each on 4 vCPUs, summing to 45 s.", "Its runs, timed or not, include those on the perfect crystal, and the semilocal search for the defect's structures."]}}